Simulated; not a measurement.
{"formula": "Na2Mn2TiS6", "space_group": "C2/m", "property": "Bader charges", "method": {"name": "r²SCAN, with Bader's analysis of the density", "program": "our DFT code", "known_error": "In our tests on over 100 crystals, our DFT code's and VASP's mean charges of an element differed by 0.01 e in the median, and by about 0.3 e at most, in perchlorates, where our DFT code's match a calculation with all the electrons."}, "notes": ["A Bader charge is not an oxidation state: in a salt it's usually smaller, and in an alloy it also counts how the atoms share the space.", "Our own script averages the atoms' charges, and gives any maximum of the density on a bond between two like atoms of a non-metal or metalloid to those atoms.", "The remaining notes are on the crystal's structure and ground state.", "r²SCAN can choose the wrong magnetic order, or give one to a crystal that really has none."], "caution": "The crystal's structure or ground state is in some doubt; see the notes after the results.", "structure": {"cell": {"a": 6.378, "b": 10.301, "c": 7.093, "beta": 109.33}, "sites": [["Na", "4g", 0, 0.1697, 0], ["Mn", "4h", 0, 0.332, 0.5], ["Ti", "2c", 0, 0, 0.5], ["S", "4i", 0.2714, 0, 0.3077], ["S", "8j", 0.2169, 0.1682, 0.7082]], "relaxed_in": "r²SCAN", "starting_structure": "a calculated one from the Alexandria database"}, "values": {"mean_charges_e": {"Na": 0.86, "Mn": 1.35, "Ti": 1.91, "S": -1.05}, "mean_basin_volumes_Å3": {"Na": 9.3, "Mn": 10.2, "Ti": 8.8, "S": 28.4}}, "ground_state": {"method": "r²SCAN", "program": "our DFT code", "energy_above_hull_meV_per_atom": 1, "magnetic_order": "antiferromagnetic"}, "notes_on_the_results": {"notes": ["The remaining notes are on the crystal's structure and ground state.", "Without a U, the gap in r²SCAN of a compound with moments on an open d shell can be several times too narrow."]}, "run_times": {"this_property": ["Our DFT code, r²SCAN single point with Bader charges (22 atoms, 90 k-points, spin-polarised): 64 s on 16 vCPUs (Intel Xeon)."]}}